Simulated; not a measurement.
{"formula": "MgCo4P2", "space_group": "P4_2/mnm", "property": "optical response and colour of a metal", "method": {"name": "r²SCAN", "program": "dft", "known_error": "In our tests on 21 metals, its reflectance near 633 nm missed the measured one by 4 percentage points in the median, but by 19 to 28 in copper, TiN and AuAl₂, and in an earlier test by 38 in VN."}, "notes": ["The spectrum is that of independent particles, without local fields or spin–orbit coupling. The free electrons' damping isn't calculated, but taken as 0.1 eV. The transitions between bands are smeared by 0.1 eV, and their lifetimes, which would smooth peaks and dips, are left out.", "A reflectance is a flat surface's at normal incidence, and the colour is that of its mirror reflection in daylight. They and ε are means over polarisations. The film is free-standing and has that mean ε, and the sunlight is AM1.5G. The sphere is far smaller than the wavelength, and a value for a range is a mean over photon energy.", "These are the figures of the magnetic order that is given, and can change much with that order. The plasma energy and colour can be far off if the moments are false.", "The lowest plasmon is taken as the first energy at which ε₁ rises through zero with an ε₂ under 2, or under 5 if that zero is sharp. The strongest peak of energy loss can lie far higher. Over 8 eV ε₁ often grazes zero, so the plasmon can be many eV wide, and another zero could have counted. Its energy hasn't been tested against measurement.", "The remaining notes are on the crystal's structure and ground state.", "r²SCAN puts the magnetic metals Cr, Fe and Co too low in energy beside many of their compounds, so one that has been made can seem unstable, most of all where that element is among its competing phases.", "r²SCAN can give a metal moments that are too large, or that the real one lacks, and can choose the wrong order."], "values": {"unscreened_plasma_energy_of_free_electrons_eV": 2.63, "least_unscreened_plasma_energy_over_polarisations_eV": 2.25, "polarisation_of_plasmon_and_onset": "along c", "lowest_plasmon_eV": 20.35, "interband_onset_eV": null, "reflectance_percent": {"450 nm": 53, "550 nm": 56, "633 nm": 60, "650 nm": 61}, "permittivity_at_633_nm": {"ε1": -5.9, "ε2": 22}, "interband_ε2": {"0.5 eV": 61, "0.75 eV": 51, "1 eV": 40, "1.25 eV": 38, "1.5 eV": 35, "2 eV": 21, "3 eV": 12, "5 eV": 6.7}, "plasmonic_quality_−ε1/ε2_at_633_nm": 0.27, "colour_CIELAB": {"L*": 80, "a*": 1, "b*": 4, "C*": 4}, "sunlight_absorbed_by_an_opaque_piece_percent": 40, "daylight_through_a_10_nm_film_percent": 23, "width_of_hyperbolic_range_eV": 0.0, "absorption_of_a_small_sphere_in_water_um2_per_um3": {"400 to 700 nm": 17, "700 to 1350 nm": 3.9}, "mean_interband_ε2_from_800_to_2500_nm": 44}, "structure": {"cell": {"a": 6.858, "c": 3.492}, "sites": [["Mg", "2a", 0, 0, 0], ["Co", "8i", 0.1664, 0.5735, 0], ["P", "4f", 0.2682, 0.2682, 0]], "relaxed_in": "r²SCAN", "starting_structure": "a calculated one from the Alexandria database"}, "ground_state": {"method": "r²SCAN", "program": "dft", "energy_above_hull_meV_per_atom": 94, "magnetic_order": "antiferromagnetic"}, "notes_on_the_results": {"notes": ["The free electrons' plasma energy is 2.63 eV (2.3 across c and 3.2 along c). The plasmon is given for light polarised along c, where the crystal conducts best. That polarisation's ε₁ first rises through zero at 0.64 eV, but with an ε₂ of 55 that is too damped to count as a plasmon. The lowest zero that is sharp, or has little loss, is the plasmon at 20.35 eV.", "For light polarised along c, the ε₂ of the transitions between bands is already over 1 at 0.3 eV, the lowest energy that is looked at, so no onset is given. A clear window, in which it stays under 1 just above the plasmon, is looked for only where the plasmon lies under 5 eV.", "At 633 nm, depending on the polarisation, it reflects 63% across c and 55% along c, a contrast of 8 points.", "The absorption of a small sphere of it in water has no strong, clear peak between 0.5 and 5 eV, but rises to 56 μm² per μm³ by 5 eV. The sphere's plasmon needs ε₁ near −3.5 and a small ε₂.", "From 0.80 eV to 1.58 eV, ε₁ is negative for one polarisation and positive for another, and that is the widest of several such stretches. But to count as hyperbolic it has to be larger in size than ε₂ in both, and no such range is 0.05 eV wide. Within that stretch it comes nearest at 0.96 eV, where ε is 17 + 40i across c and −9.2 + 43i along c."]}, "run_times": {"this_property": ["r²SCAN single point with independent-particle optics (14 atoms, 500 k-points, 184 bands, k·p interpolation between the k-points, spin-polarised): 2.5 min on 16 vCPUs (Intel Xeon)."]}}